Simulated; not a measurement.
{"formula": "SrMgAu2Ge", "space_group": "Imm2", "property": "relaxed structure and formation energy", "method": {"name": "r²SCAN", "program": "our DFT code", "known_error": "On alloys and other crystals with few anions or none in our tests, it missed measured formation enthalpies by 0.05 eV per atom and volumes by 1.5% on average. Its competing phases and elements may have used any of our builds. Put on one zero, their energies agreed within 0.13 meV per atom in nine of ten, but about one magnetic run in fifty ended in another state."}, "notes": ["A learned potential took the relaxation's first steps, and DFT finished it. No distortion of lower symmetry was looked for, except any that an order of spins or orbitals brings, so the crystal may be unstable against one.", "The values with spin–orbit coupling rest on a further run, with no atom moved. All the others leave it out. In our tests on six compounds, our DFT code and VASP differed by 0.01 eV per atom on average in the coupling's effect on the formation energy.", "The hull is built from a list of measured and predicted phases of these elements, in the same method. Most of those were relaxed by a learned potential and then loosely by DFT, which in a few left the potential's cell as it was.", "In our tests the cohesive energies of 22 transition metals missed by 0.4 eV per atom on average, and a compound carries its elements' errors in proportion.", "The states at the Fermi level are averaged over about 0.1 eV.", "A label such as Au1 counts that element's sites, in the structure's order.", "The formation energy is relative to fcc Sr (ferromagnetic in r²SCAN, unlike the real metal; the moments lower that metal by about 8 meV per Sr atom), hcp Mg, fcc Au and diamond Ge.", "Our list of phases has no other structure of this formula, so none was compared."], "values": {"formation_energy_eV_per_atom": -0.608, "energy_above_hull_meV_per_atom": 87, "cohesive_energy_eV_per_atom": 3.45, "band_gap_eV": 0.0, "states_at_fermi_level_per_eV_per_atom": 0.45, "unenhanced_sommerfeld_coefficient_mJ_per_K2_per_mol_of_atoms": 1.05, "density_g_per_cm3": 8.66, "volume_Å3_per_atom": 22.2, "magnetic_order": "none", "formation_energy_with_spin_orbit_eV_per_atom": -0.619, "band_gap_with_spin_orbit_eV": 0.0, "states_at_fermi_level_with_spin_orbit_per_eV_per_atom": 0.45, "dimensions_of_bonding": 3, "is_polar": true, "nearest_neighbours_Å": {"Au–Ge": 2.57, "Mg–Au": 2.74, "Sr–Au": 3.29}, "neighbours": {"Sr": "8 Au (4 at 3.29, 2 at 3.66 and 2 at 3.71 Å), 4 Ge at 3.34 Å and 4 Mg (2 at 3.62 and 2 at 3.74 Å)", "Mg": "6 Au (2 at 2.74 and 4 at 3.06 Å), 2 Ge at 2.75 Å and 4 Sr (2 at 3.62 and 2 at 3.74 Å)", "Au1": "1 Ge at 2.57 Å, 2 Mg at 2.74 Å, 2 Au at 2.91 Å and 4 Sr at 3.29 Å", "Au2": "2 Ge at 2.59 Å (107° apart), 2 Au at 2.91 Å, 4 Mg at 3.06 Å and 4 Sr (2 at 3.66 and 2 at 3.71 Å)", "Ge": "3 Au (1 at 2.57 and 2 at 2.59 Å), 2 Mg at 2.75 Å and 4 Sr at 3.34 Å"}, "lowest_mixture_of_other_formulas": [{"formula": "SrAuGe", "space_group": "Imm2", "share_of_atoms": 0.6, "formation_energy_eV_per_atom": -0.752, "structure_is_from": "our own calculations"}, {"formula": "MgAu", "space_group": "Pm-3m", "share_of_atoms": 0.4, "formation_energy_eV_per_atom": -0.61, "structure_is_from": "the Materials Project"}], "energy_above_that_mixture_meV_per_atom": 87}, "structure": {"cell": {"a": 4.161, "b": 4.473, "c": 11.928}, "sites": [["Sr", "2a", 0, 0, 0], ["Mg", "2b", 0, 0.5, 0.2517], ["Au", "2a", 0, 0, 0.6017], ["Au", "2b", 0, 0.5, 0.7572], ["Ge", "2a", 0, 0, 0.3863]], "relaxed_in": "r²SCAN", "before_relaxation": {"source": "a calculated one from the Alexandria database", "space_group": "Imm2", "cell": {"a": 4.251, "b": 4.47, "c": 12.04}, "sites": [["Sr", "2a", 0, 0, 0], ["Mg", "2b", 0, 0.5, 0.2516], ["Au", "2a", 0, 0, 0.6033], ["Au", "2b", 0, 0.5, 0.7621], ["Ge", "2a", 0, 0, 0.3879]]}}, "notes_on_the_results": {"notes": ["No lower state came from starting with parallel spins."]}, "run_times": {"relaxation_and_ground_state": ["The learned potential PET-MAD, first guess at the structure, which DFT may not use (5 atoms): 14 s on 4 vCPUs (AMD EPYC).", "Our DFT code, r²SCAN single point, 5 runs (5 atoms): from 10 s (288 k-points, light settings) to 25 s (864 k-points) on 4 vCPUs (AMD EPYC), summing to 79 s.", "Our DFT code, r²SCAN relaxation (5 atoms, 432 k-points, 6 steps): 33 s on 4 vCPUs (AMD EPYC).", "Our DFT code, r²SCAN relaxation (5 atoms, 864 k-points, 5 steps): 16 s on 16 vCPUs (AMD EPYC).", "Our DFT code, r²SCAN single point with band energies (5 atoms, 400 k-points, bands at 306 k-points): 37 s on 4 vCPUs (AMD EPYC).", "Our DFT code, r²SCAN single point with density of states (5 atoms, 243 k-points, 1,944-point k-mesh for the density of states): 16 s on 4 vCPUs (AMD EPYC).", "Our DFT code, r²SCAN+SOC single point with density of states (5 atoms, 243 k-points, 1,944-point k-mesh for the density of states): 41 s on 16 vCPUs (AMD EPYC).", "Together these used 27 vCPU-minutes."]}}